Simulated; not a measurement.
{"formula": "HfSnO4", "space_group": "Cmmm", "property": "quasiparticle band gap", "method": {"name": "G₀W₀ from r²SCAN, without phonons or spin–orbit coupling, but for the values that name the coupling", "program": "dft", "known_error": "In our tests on 47 oxides of early transition metals, G₀W₀ from r²SCAN was nearly always too wide: by 0.3 eV on average against ten band gaps, and by 1.2 against 37 edges of absorption. With Ti, V or Cr that is probably partly because our basis is incomplete."}, "notes": ["For the gap with spin–orbit coupling, each band edge is moved as the coupling moves it in r²SCAN.", "Excitons absorb light below this gap: by some tens of meV in a covalent semiconductor, by up to several tenths of an eV in an oxide, and by 1 to 4 eV where molecular ions or separate groups, such as NO₂⁻ or VO₄³⁻, hold them.", "The DFT code gives the quasiparticle levels, and our own scripts extrapolate them in plane waves and k-points and interpolate them onto a denser mesh of k-points."], "values": {"band_gap_eV": 4.65, "gap_type": "direct", "valence_top_at": "Γ", "conduction_bottom_at": "Γ", "least_direct_gap_eV": 4.65, "numerical_error_eV": 0.07, "quasiparticle_weight_at_valence_top": 0.77, "quasiparticle_weight_at_conduction_bottom": 0.84, "gap_between_the_same_states_in_r²SCAN_eV": 3.05, "gap_between_the_same_states_with_bare_exchange_eV": 12.9, "band_gap_with_spin_orbit_eV": 4.65, "least_direct_gap_with_spin_orbit_eV": 4.65}, "structure": {"cell": {"a": 6.779, "b": 6.831, "c": 3.201}, "sites": [["Hf", "2a", 0, 0, 0], ["Sn", "2c", 0.5, 0, 0.5], ["O", "4h", 0.1957, 0, 0.5], ["O", "4i", 0, 0.3062, 0]], "relaxed_in": "r²SCAN", "starting_structure": "a calculated one, made by putting other elements into a structure from the Materials Project or the Crystallography Open Database and relaxing it with the learned potential PET-OMat"}, "ground_state": {"method": "r²SCAN", "program": "dft", "energy_above_hull_meV_per_atom": 26, "band_gap_eV": 3.05, "band_gap_with_spin_orbit_eV": 3.06, "magnetic_order": "none"}, "notes_on_the_results": {"notes": ["On 105 k-points, with the screening and the empty bands cut off at 100 eV, G₀W₀'s gap is an unconverged 4.25 eV. Extrapolating the mesh, from 54 and 105 points, changes that by 0.00 eV. Extrapolating the basis, by runs with harder PAW files and cutoffs of up to 400 eV on a coarser mesh, and by a remainder that is fitted to higher cutoffs in small cells, changes it by +0.40 eV. The numerical error is about ±0.07 eV, mostly from the basis.", "Spin–orbit coupling changes r²SCAN's gap by under 0.02 eV."]}, "run_times": {"this_property": ["G₀W₀@r²SCAN quasiparticle energies with their ground state, 6 runs (6 atoms): from 8 s (8 k-points, 200 bands, 100 eV screening cutoff) to 67 s (8 k-points, 1,383 bands, 400 eV screening cutoff) on 4 vCPUs, summing to 2.5 min.", "r²SCAN single point with band energies (6 atoms, 128 k-points, bands at 35 k-points): 8 s on 4 vCPUs (Intel Xeon Platinum 8259CL).", "r²SCAN+SOC single point with band energies (6 atoms, 128 k-points, with a search for the band edges over many further k-points): 22 s on 4 vCPUs (Intel Xeon Platinum 8375C).", "Together these used 12 vCPU-minutes."]}}